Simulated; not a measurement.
{"interface": "Cu(111) under a silica sheet that faces it with 4 hydroxyl groups", "series": ["Cu(111) under sheets of methylated silica", "Metals under a silica sheet that faces them with 4 hydroxyl groups"], "model": "One (111) layer of cristobalite, Si8O12 in a cell, with four methyl groups on its far side, stands for a low-k film. It takes the lattice of a slab of four metal layers, of which two are held. A real film is amorphous, porous and thicker, and a deposited metal can react with it.", "method": "Plane-wave PAW calculations in the DFT code, at 0 K and with no zero-point energy, in a cell 30 Å high with a dipole correction, and a smooth cutoff centred on 570 eV. The structures were relaxed in r²SCAN+rVV10, with 3×3 k-points and 0.25 eV of Gaussian smearing. The values are single points on those, at that lattice. The functionals have 4×4 or 5×5 k-points and 0.2 eV of Gaussian smearing, extrapolated to none, and a search for lower electronic states. The RPA is on PBEsol's orbitals, without spin, on 3×3 k-points with 0.1 eV of Fermi–Dirac smearing and a screening cutoff of 200 eV.", "search": "The learned potential PET-MAD and D3 relaxed 96 random starts of the sheet on the metal, and 48 of the free one. r²SCAN+rVV10 then relaxed 5 and 4 of the low forms in which the sheet stayed whole, and the lowest of each counts. No reaction of the groups was searched for.", "known_errors": "With 2×2 k-points, or a screening cutoff of 150 eV, the RPA's values moved by up to 0.014 J/m² (4%) in three cases on Ru, and by up to 0.026 (14%) in two on Cu. Finer runs than ours didn't finish. With a methylated sheet raised by 4.5 Å, on Ru and on Cu, it gave within 0.003 J/m² of zero. In five cases another random search moved r²SCAN+rVV10's value by under 1% in four, and by 0.04 J/m² (14%) in one. One sheet lacks the dispersion of a thicker film's deeper layers, so its works are probably low.", "lab_check": "This sort has had no lab check, as a brief search found no measured work of adhesion on a low-k film. The nearest value that we have, compared after ours were known, is 0.8 J/m² for solid Cu on SiO2 at 500 °C (Furuya 1995, doi:10.1063/1.360604, from its abstract). For Cu under the hydroxylated sheet the RPA is 82% below that, and r²SCAN+rVV10 63%, though that silica's surface groups are unknown to us.", "doubts": ["Some of these results are doubtful; see the notes after them."], "result": {"quantity": "the work of adhesion, in J/m²", "about": "It's against the bare metal and the free sheet, each relaxed on that lattice. In each method the sheet was also raised rigidly by 0.2 and 0.5 Å, and the work is the largest on a parabola through those three points, within that range, so a rise of 0 means there or closer.", "values": {"r²SCAN+rVV10": 0.297, "r²SCAN": 0.114, "rev-vdW-DF2": 0.213, "RPBE+D4": 0.362, "RPA": 0.144}, "rise_of_the_sheet_A": {"r²SCAN+rVV10": 0.0, "r²SCAN": 0.08, "rev-vdW-DF2": 0.08, "RPBE+D4": 0.0, "RPA": 0.16}}, "r²SCAN+rVV10": {"area_A2": 87.8, "shortest_distance_to_the_metal_A": {"H": 2.43, "O": 2.27, "Si": 3.72}, "work_function_eV": {"bare": 4.91, "covered, which includes the sheet's own dipole": 3.41}, "free_sheets_vacuum_level_on_its_far_side_less_its_near_sides_eV": -0.8, "bader_charge_of_the_sheet_e": -0.17}, "structure": {"about": "Relaxed in r²SCAN+rVV10, in Å.", "cell": [[10.07, 0.0, 0.0], [-5.035, 8.721, 0.0], [0.0, 0.0, 30.0]], "atoms": ["Cu -0.000 -0.000 7.500", "Cu 1.259 -0.727 9.556", "Cu 2.532 -1.464 11.602", "Cu 3.783 -2.186 13.731", "Cu -1.259 2.180 7.500", "Cu -0.000 1.453 9.556", "Cu 1.251 0.729 11.574", "Cu 2.507 0.014 13.568", "Cu -2.518 4.360 7.500", "Cu -1.259 3.634 9.556", "Cu -0.002 2.909 11.585", "Cu 1.262 2.183 13.623", "Cu -3.776 6.541 7.500", "Cu -2.518 5.814 9.556", "Cu -1.253 5.098 11.613", "Cu 0.012 4.348 13.628", "Cu 2.517 -0.000 7.500", "Cu 3.776 -0.727 9.556", "Cu 5.027 -1.461 11.611", "Cu 6.313 -2.186 13.619", "Cu 1.259 2.180 7.500", "Cu 2.517 1.453 9.556", "Cu 3.780 0.726 11.572", "Cu 5.034 0.005 13.600", "Cu -0.000 4.360 7.500", "Cu 1.259 3.634 9.556", "Cu 2.516 2.910 11.579", "Cu 3.761 2.183 13.598", "Cu -1.259 6.541 7.500", "Cu -0.000 5.814 9.556", "Cu 1.259 5.086 11.591", "Cu 2.519 4.358 13.629", "Cu 5.035 -0.000 7.500", "Cu 6.294 -0.727 9.556", "Cu 7.550 -1.451 11.585", "Cu 8.814 -2.178 13.623", "Cu 3.776 2.180 7.500", "Cu 5.035 1.453 9.556", "Cu 6.300 0.738 11.613", "Cu 7.565 -0.012 13.628", "Cu 2.517 4.360 7.500", "Cu 3.776 3.634 9.556", "Cu 5.049 2.897 11.602", "Cu 6.300 2.175 13.731", "Cu 1.259 6.541 7.500", "Cu 2.517 5.814 9.556", "Cu 3.768 5.090 11.574", "Cu 5.024 4.374 13.568", "Cu 7.552 -0.000 7.500", "Cu 8.811 -0.727 9.556", "Cu 10.069 -1.450 11.579", "Cu 11.314 -2.177 13.598", "Cu 6.294 2.180 7.500", "Cu 7.552 1.453 9.556", "Cu 8.811 0.726 11.591", "Cu 10.072 -0.003 13.629", "Cu 5.035 4.360 7.500", "Cu 6.294 3.634 9.556", "Cu 7.545 2.899 11.611", "Cu 8.830 2.174 13.619", "Cu 3.776 6.541 7.500", "Cu 5.035 5.814 9.556", "Cu 6.298 5.087 11.572", "Cu 7.551 4.365 13.600", "Si 6.631 1.696 17.410", "Si 6.920 -1.281 18.054", "O 6.747 0.096 17.185", "O 5.463 2.056 18.480", "O 8.051 2.239 17.962", "O 6.236 2.416 15.992", "H 5.876 3.321 16.090", "C 7.274 -0.867 19.817", "H 7.378 -1.771 20.421", "H 8.208 -0.303 19.891", "H 6.475 -0.259 20.249", "Si 9.351 -3.220 17.799", "Si 9.148 -6.011 19.119", "O 8.763 -4.599 18.403", "O 8.151 -2.184 17.466", "O 10.381 -2.623 18.904", "O 10.208 -3.634 16.474", "H 10.142 -3.105 15.653", "C 9.425 -5.767 20.921", "H 9.674 -6.708 21.415", "H 10.249 -5.070 21.086", "H 8.533 -5.359 21.401", "Si 1.799 1.140 17.799", "Si 1.596 -1.650 19.119", "O 1.211 -0.239 18.403", "O 0.599 2.176 17.466", "O 2.828 1.737 18.904", "O 2.656 0.727 16.474", "H 2.590 1.255 15.653", "C 1.872 -1.407 20.921", "H 2.696 -0.710 21.086", "H 0.981 -0.998 21.401", "H 2.122 -2.348 21.415", "Si 4.113 -2.665 17.410", "Si 4.402 -5.641 18.054", "O 4.229 -4.264 17.185", "O 2.946 -2.304 18.480", "O 5.533 -2.122 17.962", "O 3.718 -1.945 15.992", "H 3.358 -1.039 16.090", "C 4.756 -5.227 19.817", "H 4.860 -6.132 20.421", "H 5.690 -4.664 19.891", "H 3.957 -4.620 20.249"]}, "notes_on_the_results": {"doubts": ["In RPBE+D4 the DFT code warned of dispersion_reference_change.", "In RPA the DFT code warned of large_rpa_mesh_correction."]}, "run_times": ["r²SCAN+rVV10 relaxation of a bulk crystal, in the DFT code (4 atoms): 12 s on 8 vCPUs (AMD EPYC).", "r²SCAN+rVV10 relaxation, in the DFT code, 4 runs (44 to 64 atoms): 9 to 14 s each on one H200.", "relaxations with the learned potential PET-MAD and D3, and not DFT, 2 runs (44 to 108 atoms): 138 to 1,068 s each on 16 vCPUs (AMD EPYC).", "r²SCAN+rVV10 relaxation, in the DFT code, 5 runs (108 atoms): 226 to 332 s each on 16 vCPUs (AMD EPYC).", "r²SCAN+rVV10 relaxation, in the DFT code (44 atoms): 12 s on one H100.", "r²SCAN+rVV10 single point, in the DFT code, 6 runs (44 to 108 atoms): 11 to 46 s each on one H200.", "r²SCAN single point, in the DFT code, 5 runs (44 to 108 atoms): 13 to 41 s each on one H200.", "rev-vdW-DF2 single point, in the DFT code, 5 runs (44 to 108 atoms): 13 to 30 s each on one H200.", "RPBE+D4 single point, in the DFT code (108 atoms): 29 s on one H100.", "RPBE+D4 single point, in the DFT code, 4 runs (44 to 108 atoms): 10 to 32 s each on one H200.", "RPA@PBEsol single point, in the DFT code, 5 runs (44 to 108 atoms): 82 to 376 s each on one H200."]}